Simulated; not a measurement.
{"formula": "Fr3AmSb2O6", "space_group": "P-3m1", "property": "relaxed structure and formation energy", "method": {"name": "r²SCAN", "program": "dft", "known_error": "On compounds of Pa to Cm in our tests, with or without rVV10, it missed over 50 measured formation enthalpies by 0.07 to 0.08 eV per atom and 147 volumes by 2.2% on average."}, "notes": ["DFT took every step of the relaxation. No distortion of lower symmetry was looked for, except any that an order of spins or orbitals brings, so the crystal may be unstable against one.", "The values with spin–orbit coupling rest on a further run, with no atom moved and the spins started along c. All the others leave it out. With Pa to Cm we haven't tested the coupling's effect on the formation energy against measurement, and it can differ much between functionals and between programs.", "The hull is built from a list of measured and predicted phases of these elements, in the same method. Most of those were relaxed by a learned potential and then loosely by DFT, which in a few left the potential's cell as it was.", "The density takes Am's mass number as 243.", "A label such as Fr1 counts that element's sites, in the structure's order.", "Our list of phases has no other structure of this formula, so none was compared.", "Nearly all the compounds of Am and Fr from which the hull is built are copies of like elements' compounds, so a missing competing phase is likelier than usual.", "A partly filled 5f shell has several states in r²SCAN, and a calculation can end in one that is up to 0.1 eV per atom above the lowest, with another gap and another ranking of the magnetic orders. In our tests against measurement, r²SCAN bound trivalent americium too weakly, by about 0.8 eV for each Am atom, and tetravalent by 0.4. So it can make americium divalent where it really isn't.", "The moments on americium are the spins alone, without the orbital moment. In trivalent americium, the usual kind, the orbital moment cancels the spin, so americium may really have no moment.", "Francium and americium have no stable isotopes, so this crystal is radioactive.", "Its two gaps alone don't show whether spin–orbit coupling has inverted the bands.", "With spin–orbit coupling a gap in r²SCAN is usually too narrow, unless the bands are inverted, so it needn't be nearer the real one than the gap without.", "r²SCAN can choose the wrong magnetic order, or give one to a crystal that really has none."], "caution": "Some of these results are doubtful; see the notes after them.", "values": {"formation_energy_eV_per_atom": -1.937, "energy_above_hull_meV_per_atom": 0, "band_gap_eV": 0.61, "gap_is_direct": false, "least_direct_gap_eV": 0.71, "density_g_per_cm3": 7.21, "volume_Å3_per_atom": 24.01, "magnetic_order": "ferromagnetic", "kind_of_order_is_decided_in_this_method": false, "net_moment_μB_per_formula_unit": 6.0, "formation_energy_with_spin_orbit_eV_per_atom": -1.948, "band_gap_with_spin_orbit_eV": 0.33, "dimensions_of_bonding": 3, "is_polar": false, "nearest_neighbours_Å": {"Sb–O": 1.95, "Am–O": 2.38, "Fr–O": 3.21}, "neighbours": {"Fr1": "6 O at 3.34 Å", "Fr2": "9 O (6 at 3.21 and 3 at 3.29 Å)", "Am": "6 O at 2.38 Å [AmO₆ octahedron]", "Sb": "3 O at 1.95 Å [SbO₃ trigonal pyramid]", "O": "1 Sb at 1.95 Å, 1 Am at 2.38 Å and 4 Fr (2 at 3.21, 1 at 3.29 and 1 at 3.34 Å)"}, "shortest_distances_of_other_pairs_Å": {"Fr–Sb": 3.67, "Fr–Am": 3.98}, "lowest_mixture_of_other_formulas": [{"formula": "Fr4Sb2O5", "space_group": "Cm", "share_of_atoms": 0.568, "formation_energy_eV_per_atom": -1.578, "structure_is_by_analogy": true}, {"formula": "Am6SbO12", "space_group": "R-3", "share_of_atoms": 0.264, "formation_energy_eV_per_atom": -2.997, "structure_is_by_analogy": true}, {"formula": "FrSbO2", "space_group": "C2/c", "share_of_atoms": 0.151, "formation_energy_eV_per_atom": -1.589, "structure_is_by_analogy": true}, {"formula": "FrSb2", "space_group": "C2/m", "share_of_atoms": 0.018, "formation_energy_eV_per_atom": -0.417, "structure_is_by_analogy": true}], "energy_above_that_mixture_meV_per_atom": -4}, "structure": {"cell": {"a": 6.421, "c": 8.069}, "sites": [["Fr", "1a", 0, 0, 0], ["Fr", "2d", "1/3", "2/3", 0.319], ["Am", "1b", 0, 0, 0.5], ["Sb", "2d", "1/3", "2/3", 0.7744], ["O", "6i", 0.1772, 0.8228, 0.6653]], "relaxed_in": "r²SCAN", "before_relaxation": {"source": "a guess, made by putting other elements into another crystal's structure, with its cell estimated from like compounds, by learned potentials and a fit to DFT's volumes", "space_group": "P-3m1", "cell": {"a": 6.492, "c": 8.135}, "sites": [["Fr", "1a", 0, 0, 0], ["Fr", "2d", "1/3", "2/3", 0.3299], ["Am", "1b", 0, 0, 0.5], ["Sb", "2d", "1/3", "2/3", 0.7848], ["O", "6i", 0.1758, 0.8242, 0.673]]}}, "notes_on_the_results": {"notes": ["Through its 6 O, Am shares corners with 6 Sb. Through its 3 O, Sb shares corners with 3 Am. That count leaves out Fr.", "The formation energy is relative to bcc Fr (a calculated form, as the solid has never been made), distorted double hcp Am (antiferromagnetic in r²SCAN, unlike the real metal), rhombohedral Sb and O₂ molecules.", "The relaxed crystal is itself among the listed phases, one built by analogy with a form of Cs₃NdSb₂O₆.", "The magnetic order is undecided, since the lowest states are too close to rank with confidence.", "The band gap is indirect, from Γ to H. Both edges of the gap belong to the majority spin. The least direct gap within one spin lies at H. r²SCAN puts the filled 5f levels of americium too high and the empty ones too low, so the real gap may be much wider than r²SCAN's, as it was by 1.5 to 2 eV in our tests of three dioxides."]}, "run_times": {"relaxation_and_ground_state": ["r²SCAN single point, 5 runs (spin-polarised): from 44 s (12 atoms, 48 k-points, light settings) to 2.4 min (12 atoms, 144 k-points) on 4 vCPUs (Intel Xeon), summing to 7.0 min.", "r²SCAN single point, 3 runs (24 atoms, spin-polarised): from 29 s (24 k-points, light settings) to 46 s (72 k-points) on 16 vCPUs (Intel Xeon), summing to 1.8 min.", "r²SCAN relaxation (12 atoms, 100 k-points, spin-polarised, 6 steps): 1.9 min on 16 vCPUs (Intel Xeon).", "r²SCAN single point with band energies, 2 runs (12 atoms, 144 k-points, spin-polarised): 37 s (bands at 19 k-points) and 49 s (bands at 85 k-points) on 16 vCPUs (Intel Xeon).", "r²SCAN single point with band energies (12 atoms, 48 k-points, bands at 15 k-points, spin-polarised): 90 s on 4 vCPUs (Intel Xeon).", "r²SCAN+SOC single point with band energies, 2 runs (12 atoms, 48 k-points): 2.5 min (bands at 15 k-points) and 7.1 min (with a search for the band edges over many further k-points) on 16 vCPUs (Intel Xeon).", "Together these used 4.5 vCPU-hours."]}}